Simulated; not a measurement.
{"formula": "Cs3LiTi7O16", "space_group": "P1", "property": "point defect", "of": {"defect": "Li vacancy"}, "method": {"name": "HSE06 supercell at one k-point, with the atoms held where r²SCAN left them after a search in PBEsol, and corrected for its size", "program": "VASP 6.6.1, with our DFT code for the band gap and the permittivities, and pydefect 0.10.1 for the correction", "known_error": "This sort of defect wasn't checked systematically, but donors' levels deeper than 0.1 eV were 0.3 eV from measured ones on average, and anion vacancies' 0.5 eV; it binds localised holes less deeply than our study in r²SCAN, by up to 2 eV in the widest gaps."}, "notes": ["Charges from +3 to −1 were calculated, in a supercell of 81 atoms whose images lie 10.3 Å apart. There, at one mean-value k-point, away from Γ, VASP relaxed 14 defect structures with PBEsol, and then, with r²SCAN, the best at each charge that the defect held. A relaxation stops, often at its first step in the second functional, once it is predicted to gain under 4 meV more in the first or 8 meV in the second, and that gain is counted. One that runs out of steps may have up to 50 meV left. The size correction (after Kumagai and Oba) uses a static permittivity of 9 to 55 by axis.", "Only the nearest neighbours are listed, so longer bonds may be left out.", "In such a compound of Ti, HSE06's gap may be too wide as well as too narrow, and the levels' depths err with it.", "The remaining notes are on the crystal's structure and ground state.", "In a wide-gap oxide of Ti, V, Nb, Ta, Mo or W, the gap in r²SCAN is typically 0 to 15% below the measured edge of absorption, by our tests."], "caution": "Some of these results are doubtful; see the notes after them.", "values": {"host_band_gap_eV": 4.56, "stable_charges": [3, -1], "further_charges_may_be_stable": true, "transition_levels": [{"charges": "+3/-1", "above_valence_band_eV": 0.96, "below_conduction_band_eV": 3.6}]}, "structure": {"cell": {"a": 7.06, "b": 7.089, "c": 8.819, "alpha": 103.73, "beta": 89.93, "gamma": 114.7}, "sites": [["Cs", "1a", 0, 0, 0], ["Cs", "1a", 0.311, 0.6888, 1.0077], ["Cs", "1a", 0.6946, 0.318, 1.0157], ["Li", "1a", 0.0445, 0.6405, 0.3747], ["Ti", "1a", -0.0431, 0.3567, 0.6179], ["Ti", "1a", 0.2035, 0.0981, 0.6194], ["Ti", "1a", 0.285, 0.3971, 0.3735], ["Ti", "1a", 0.449, 0.8498, 0.6183], ["Ti", "1a", 0.5464, 0.145, 0.3906], ["Ti", "1a", 0.7107, 0.6037, 0.6191], ["Ti", "1a", 0.803, 0.8811, 0.3741], ["O", "1a", 0.0545, 0.1639, 0.4429], ["O", "1a", 0.1521, 0.4391, 0.2325], ["O", "1a", 0.0967, 0.272, 0.752], ["O", "1a", 0.2063, 0.5736, 0.5653], ["O", "1a", 0.3134, 0.9241, 0.4522], ["O", "1a", 0.3347, 1.0096, 0.7559], ["O", "1a", 0.3989, 0.2137, 0.2563], ["O", "1a", 0.4502, 0.3349, 0.5756], ["O", "1a", 0.5532, 0.6628, 0.4389], ["O", "1a", 0.6023, 0.7772, 0.7509], ["O", "1a", 0.6567, 0.9834, 0.2566], ["O", "1a", 0.6967, 0.0887, 0.5751], ["O", "1a", 0.7976, 0.4111, 0.4523], ["O", "1a", 0.8911, 0.7357, 0.233], ["O", "1a", 0.8667, 0.5418, 0.7556], ["O", "1a", 0.9388, 0.8413, 0.565]], "relaxed_in": "r²SCAN", "starting_structure": "a guess, made by putting other elements into another crystal's structure, and relaxing or resizing it with learned potentials"}, "ground_state": {"method": "r²SCAN", "program": "our DFT code", "energy_above_hull_meV_per_atom": 0, "magnetic_order": "none"}, "notes_on_the_results": {"notes": ["VASP then ran HSE06 on five of the defect's structures and on the perfect cell, with the atoms held. Those are the states that were stable in r²SCAN or might become so, and the hybrid hasn't tested any other charge. The valence-band top is the perfect cell's highest level, moved by r²SCAN's step from its k-point to the true top, and the gap of 4.6 eV is HSE06's by our DFT code.", "As the Fermi level rises through the gap, the defect's charge goes from +3 to −1. (+3/−1) lies 0.96 eV above the valence-band top and 3.60 eV below the conduction-band bottom. It takes more than one electron at once (negative U), and there the charge +2 lies 0.22 eV higher, +1 lies 0.32 eV higher and 0 lies 0.10 eV higher.", "Counting from the valence-band top, the study from r²SCAN's energies, in the same gap, has (+3/0) at 0.76 eV; (0/−1) at 1.01 eV. That study's energy at a charge of 0 isn't plain r²SCAN's, whose self-interaction tends to spread a carrier. The trapped hole's energy is taken from its orbital, as calculated in the same structure without that carrier.", "At a charge of −1, its 6 nearest O (at first 2.05 to 2.28 Å away) move by up to 0.2 Å outwards. At a charge of +3, one O atom nearby moves 1.5 Å towards the site, and then has 2 O at 1.48 Å.", "At a charge of +2, HSE06 leaves a force of 1.8 eV/Å, net of any in the perfect cell, on an atom of a localised state that misses being stable by 0.22 eV, so that state might gain up to some tenths of an eV by relaxing. With self-interaction taken out, the study in r²SCAN traps a hole 1.01 eV from the valence-band top, at a charge of 0. Methods can differ by half an eV or more on such a carrier, even on one structure.", "The study in r²SCAN has these doubts, which the hybrid hasn't tested. With the Fermi level at the valence-band top, Ti on Li's site and a distant vacancy of Ti together cost 4.6 eV less, so there this vacancy may turn into such a pair.", "The remaining notes are on the crystal's structure and ground state.", "The crystal's relaxation moved far from the starting structure."]}, "run_times": {"this_property": ["Our DFT code, r²SCAN single point (27 atoms, 24 k-points): 28 s on 4 vCPUs (Intel Xeon).", "Our DFT code, HSE06 single point with band energies (27 atoms, 18 k-points, bands at 4 k-points): 3.1 min on 16 vCPUs (Intel Xeon).", "Our DFT code, r²SCAN single point with band energies (27 atoms, 48 k-points, bands at 4 k-points): 10 s on 16 vCPUs (AMD EPYC).", "Our DFT code, r²SCAN DFPT Γ-point phonons, permittivity and Born charges with their ground state (27 atoms, 24 k-points, further k-points of its own for the field's response): 76 s on 16 vCPUs (AMD EPYC).", "pydefect, finite-size charge corrections, 27 runs: 2 to 5 s each on 4 vCPUs (AMD EPYC), summing to 92 s.", "Its runs, timed or not, include those on the perfect crystal, and the semilocal search for the defect's structures."]}}